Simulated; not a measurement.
{"material": "amorphous SiO₂/largely crystalline HfO₂ with an oxide layer of 50% Be and 50% P", "family": "dipole layers between amorphous silica and largely crystalline hafnia", "design": {"dopant": "Be", "codopant": "P", "share": 50}, "added_cations_1e14_per_cm2": {"Be": 3.63, "P": 3.63}, "method": "Learned potentials made this structure. NEP89 quenched the two films, and PET-MAD relaxed them, and then, with every mass set to 25 u, melted the middle of the stack at 5000 K, held it at 3200 K for 4.5 ps, cooled it to 1400 K in 9 ps and then to 100 K, and relaxed it. r²SCAN at 500 eV (PAW, Γ point, dipole correction) then relaxed it for up to 12 steps, towards 0.12 eV/Å. Atoms tagged 0 stayed where the potentials put them, and those tagged 2 moved as one body. The undoped stacks' and crystalline oxides' values were calculated beforehand in the DFT code, with the same PAW files. A threshold shift is the vacuum step of a blank, which is the same stack with a layer of HfO₂, less this stack's. In trials with P alone, no chain of bonds joined the silica to the hafnia in 3 of 16 cells. The shift of such a cell is that of two separate faces with the oxide between them, and not of a bonded gate stack.", "check_against_measurements": "This method missed its check: for six elements, differences between mean shifts were 0.32 V off, where 0.25 was allowed and predicting no change gives 0.44. That supports a large change's direction, and not its size. The other quantities are unchecked. No measured shift was compared for Be. No measured shift was compared for P.", "limits": "There is no silicon channel, gate metal or fixed charge, and the layer was put at the interface by hand. The potentials have no explicit long-range electrostatics. PET-MAD's energies favour large dipoles more than r²SCAN's do, so it probably exaggerates differences between layers. The slab's free faces can set its gap. The melt's height is fixed by an assumed volume for each oxide, which the added thickness mostly repeats.", "note": "This is one small glass. Its step scatters from glass to glass by 0.6 to 1.2 V, depending on the layer, so only the mean of many is a prediction. A state's shares are as the DFT code divides it among the atoms, and another division would give other shares.", "zero_of_the_shifts": "The blank only adds HfO₂ to HfO₂, which should shift nothing, yet its vacuum step lies 0.26 ± 0.05 V from that of the stack with no layer, for an unknown cause. So the zero of these shifts is unsure by about that much, and those from the blank were mostly more negative than the measured ones. This layer's mean shift is negative from the blank and positive from the stack with no layer, so the calculation doesn't show which way it moves a threshold.", "threshold_shift_of_all_cells_V": {"mean": -0.254, "standard_error": 0.106, "cells": 126, "mean_from_the_stack_with_no_layer": 0.026}, "r2SCAN": {"vacuum_step_hafnia_less_silica_eV": -0.356, "slab_gap_eV": 4.607, "highest_filled_state_shares": {"O": 0.95, "Si": 0.0, "Hf": 0.05, "P": 0.0, "Be": 0.0}, "lowest_empty_state_shares": {"O": 0.41, "Si": 0.0, "Hf": 0.59, "P": 0.0, "Be": 0.0}, "threshold_shift_V": -0.378, "largest_force_left_eV_per_angstrom": 0.108, "dopants": {"Be": {"effective_coordination_number": 2.95, "oxygen_bond_angstrom": 1.537, "share_of_its_oxygens_on_Si": 0.36, "share_of_its_oxygens_on_Hf": 0.09}, "P": {"effective_coordination_number": 3.97, "oxygen_bond_angstrom": 1.537, "share_of_its_oxygens_on_Si": 0.31, "share_of_its_oxygens_on_Hf": 0.31}}, "Si_O_Si_bridges": 45, "oxygens_on_one_Si": 7, "O_O_bonds": 0}, "structure_from_the_learned_potentials": {"cell_angstrom": [10.5, 10.5, 29.0], "elements": "O O Si O O O O O O O Si O O O Si Si O O Si Si O O Si Si O O Si O Si Si O Si Si Si Si Si O Si Si O Si O Si O O O O O Si O O O O O O Si O O O O O O O Si O O Si O O O O O O Hf Hf Hf O O O Hf O O O O O Hf O O O Hf Hf Hf O O O Hf O O O O O Hf O O O O O O O Hf O O O O Hf O Hf O O Hf Hf O O O Hf O O O O O Hf O Hf Hf Hf Hf O Hf O O O Hf O Hf O O P O O Be Be P O O O O O Be O O P O Be O O P", "tags": "1010001011010010111101101000001110001111111110101111000010000010000101112211222121112211111212222121121221212212111112122111222222211112111222211111111111111111111111", "positions_angstrom": [[8.574, 9.079, 9.977], [10.096, 2.97, 6.093], [1.201, 9.613, 11.272], [10.276, 7.886, 8.216], [8.275, 9.634, 7.573], [0.673, 5.413, 7.334], [8.298, 4.868, 10.445], [6.567, 9.819, 5.428], [1.175, 6.279, 9.79], [1.451, 0.481, 12.094], [7.968, 6.648, 6.442], [6.731, 6.327, 12.921], [10.433, 0.871, 7.637], [6.603, 4.826, 8.434], [6.513, 7.531, 11.836], [10.237, 1.318, 6.083], [4.917, 3.063, 13.776], [10.052, 2.828, 13.031], [8.836, 2.029, 12.253], [1.616, 5.106, 10.857], [8.426, 7.992, 5.586], [3.584, 1.683, 11.199], [6.467, 3.06, 14.067], [3.906, 7.888, 7.992], [1.759, 6.374, 15.312], [9.047, 0.356, 5.458], [1.273, 0.52, 8.468], [5.052, 3.951, 6.612], [8.095, 9.594, 5.96], [8.754, 8.41, 8.524], [5.58, 4.55, 10.797], [3.695, 7.802, 11.028], [3.204, 2.465, 9.821], [2.573, 0.771, 5.928], [4.541, 2.48, 7.063], [5.128, 10.182, 6.093], [3.318, 6.203, 11.126], [0.9, 3.681, 13.366], [8.828, 9.418, 11.551], [7.625, 8.611, 12.262], [6.784, 5.251, 10.004], [2.432, 8.625, 11.557], [2.745, 1.333, 12.571], [2.922, 4.049, 10.322], [1.663, 4.878, 17.351], [2.347, 10.496, 7.364], [7.464, 2.602, 12.896], [4.578, 6.407, 7.843], [9.425, 3.771, 10.064], [0.397, 4.035, 10.61], [6.696, 6.856, 10.38], [8.919, 2.374, 10.68], [7.896, 7.128, 8.011], [5.435, 1.147, 6.775], [3.135, 2.264, 6.267], [9.962, 4.317, 7.055], [8.79, 0.408, 12.202], [4.354, 2.448, 8.67], [2.32, 7.533, 7.753], [6.473, 6.124, 6.085], [8.878, 5.3, 6.332], [1.109, 0.936, 5.248], [4.064, 8.333, 9.535], [0.96, 6.769, 8.228], [9.624, 3.639, 8.502], [4.681, 8.892, 6.978], [5.628, 5.337, 7.235], [1.854, 1.879, 9.167], [3.78, 10.468, 5.169], [10.348, 8.906, 11.802], [2.177, 2.68, 13.258], [1.063, 9.966, 9.679], [5.759, 5.655, 21.82], [7.014, 2.153, 23.402], [8.618, 4.046, 18.432], [5.919, 2.114, 19.681], [8.482, 5.657, 22.007], [5.76, 2.153, 21.82], [5.722, 0.404, 23.777], [3.528, 7.612, 18.337], [5.72, 7.41, 23.776], [4.572, 2.196, 18.17], [2.06, 2.125, 18.108], [9.791, 5.723, 18.217], [0.467, 3.905, 23.768], [9.598, 7.405, 22.295], [1.884, 3.977, 19.839], [9.876, 7.384, 20.192], [7.086, 3.831, 19.749], [3.292, 0.434, 18.32], [8.672, 0.254, 18.47], [7.016, 9.152, 23.402], [7.117, 7.391, 20.061], [3.234, 2.156, 22.016], [5.762, 9.15, 21.818], [9.596, 3.905, 22.294], [0.468, 0.404, 23.769], [7.297, 5.753, 18.144], [8.484, 9.154, 22.008], [4.583, 3.849, 20.152], [4.604, 5.624, 14.052], [4.346, 7.408, 22.306], [3.173, 4.18, 15.639], [8.163, 7.403, 23.825], [2.908, 3.905, 23.828], [4.63, 7.458, 20.11], [5.72, 3.907, 23.777], [4.712, 9.271, 18.212], [8.161, 3.905, 23.82], [1.759, 9.154, 23.402], [3.868, 7.467, 16.333], [0.466, 7.405, 23.769], [7.409, 9.076, 18.165], [9.832, 3.984, 20.168], [5.895, 5.636, 19.663], [7.153, 1.922, 17.838], [0.733, 2.113, 19.685], [0.51, 5.649, 21.812], [4.326, 5.61, 18.306], [1.76, 5.653, 23.4], [7.015, 5.655, 23.401], [1.89, 7.189, 19.547], [4.596, 0.444, 20.128], [9.668, 2.162, 18.462], [9.597, 0.406, 22.296], [3.232, 9.158, 22.016], [2.907, 0.406, 23.831], [3.232, 5.657, 22.014], [0.506, 2.153, 21.814], [8.163, 0.404, 23.823], [4.348, 0.406, 22.307], [9.909, 0.296, 20.149], [8.509, 7.4, 18.63], [0.808, 9.111, 19.641], [6.035, 9.201, 19.721], [4.348, 3.908, 22.305], [1.886, 0.379, 19.878], [3.309, 3.782, 18.414], [7.174, 0.452, 19.892], [0.509, 9.15, 21.814], [8.48, 2.154, 22.008], [1.761, 2.155, 23.4], [2.906, 7.405, 23.829], [0.656, 5.614, 19.715], [9.887, 9.064, 18.218], [6.293, 7.024, 15.286], [7.828, 2.035, 16.429], [5.001, 8.1, 11.946], [2.517, 8.992, 14.709], [4.169, 4.947, 10.817], [4.097, 4.174, 14.397], [1.843, 4.95, 15.829], [8.677, 0.784, 16.359], [6.836, 4.606, 14.621], [2.183, 9.173, 18.09], [6.745, 2.039, 15.323], [3.614, 0.476, 13.638], [2.654, 7.622, 15.398], [4.99, 9.405, 14.983], [3.338, 0.416, 16.165], [3.603, 10.066, 14.938], [1.401, 5.014, 12.516], [5.137, 8.031, 15.653], [0.786, 4.16, 14.955], [8.516, 3.4, 16.432], [6.08, 5.925, 14.27]]}, "structure_after_r2SCAN": {"cell_angstrom": [10.5, 10.5, 29.0], "elements": "O O Si O O O O O O O Si O O O Si Si O O Si Si O O Si Si O O Si O Si Si O Si Si Si Si Si O Si Si O Si O Si O O O O O Si O O O O O O Si O O O O O O O Si O O Si O O O O O O Hf Hf Hf O O O Hf O O O O O Hf O O O Hf Hf Hf O O O Hf O O O O O Hf O O O O O O O Hf O O O O Hf O Hf O O Hf Hf O O O Hf O O O O O Hf O Hf Hf Hf Hf O Hf O O O Hf O Hf O O P O O Be Be P O O O O O Be O O P O Be O O P", "tags": "1010001011010010111101101000001110001111111110101111000010000010000101112211222121112211111212222121121221212212111112122111222222211112111222211111111111111111111111", "positions_angstrom": [[8.572, 9.08, 9.968], [10.096, 2.97, 6.093], [1.222, 9.552, 11.242], [10.276, 7.886, 8.216], [8.275, 9.634, 7.573], [0.673, 5.413, 7.334], [8.308, 4.807, 10.455], [6.567, 9.819, 5.428], [1.185, 6.27, 9.783], [1.46, 0.414, 12.07], [7.968, 6.648, 6.442], [6.867, 6.249, 12.878], [10.433, 0.871, 7.637], [6.603, 4.826, 8.434], [6.565, 7.469, 11.831], [10.237, 1.318, 6.083], [4.929, 2.952, 13.631], [10.083, 2.764, 12.984], [8.887, 1.961, 12.196], [1.654, 5.099, 10.853], [8.426, 7.992, 5.586], [3.603, 1.602, 11.143], [6.474, 2.92, 13.948], [3.906, 7.888, 7.992], [1.699, 6.276, 15.273], [9.047, 0.356, 5.458], [1.273, 0.52, 8.468], [5.052, 3.951, 6.612], [8.095, 9.594, 5.96], [8.754, 8.41, 8.524], [5.6, 4.537, 10.804], [3.729, 7.754, 11.018], [3.203, 2.435, 9.811], [2.573, 0.771, 5.928], [4.541, 2.48, 7.063], [5.128, 10.182, 6.093], [3.319, 6.159, 11.094], [0.938, 3.591, 13.325], [8.861, 9.362, 11.544], [7.652, 8.572, 12.254], [6.806, 5.221, 10.007], [2.463, 8.58, 11.52], [2.778, 1.242, 12.519], [2.944, 4.008, 10.326], [1.782, 4.705, 17.26], [2.347, 10.496, 7.364], [7.49, 2.521, 12.774], [4.578, 6.407, 7.843], [9.456, 3.741, 10.065], [0.423, 4.038, 10.596], [6.745, 6.829, 10.36], [9.002, 2.307, 10.628], [7.896, 7.128, 8.011], [5.435, 1.147, 6.775], [3.135, 2.264, 6.267], [9.962, 4.317, 7.055], [8.862, 0.348, 12.181], [4.354, 2.448, 8.67], [2.32, 7.533, 7.753], [6.473, 6.124, 6.085], [8.878, 5.3, 6.332], [1.109, 0.936, 5.248], [4.099, 8.314, 9.534], [0.96, 6.769, 8.228], [9.624, 3.639, 8.502], [4.681, 8.892, 6.978], [5.628, 5.337, 7.235], [1.84, 1.885, 9.154], [3.78, 10.468, 5.169], [10.375, 8.819, 11.752], [2.213, 2.592, 13.198], [1.084, 9.941, 9.656], [5.856, 5.341, 21.595], [7.111, 1.839, 23.176], [8.693, 3.719, 18.211], [6.023, 1.812, 19.472], [8.579, 5.343, 21.781], [5.857, 1.839, 21.594], [5.819, 0.09, 23.551], [3.603, 7.299, 18.15], [5.817, 7.096, 23.55], [4.668, 1.905, 17.976], [2.159, 1.851, 17.915], [9.869, 5.394, 17.982], [0.564, 3.591, 23.543], [9.695, 7.091, 22.069], [1.981, 3.676, 19.664], [9.963, 7.073, 19.951], [7.187, 3.527, 19.559], [3.381, 0.141, 18.142], [8.761, -0.058, 18.22], [7.113, 8.838, 23.176], [7.219, 7.079, 19.824], [3.331, 1.842, 21.79], [5.859, 8.836, 21.593], [9.694, 3.591, 22.068], [0.565, 0.09, 23.543], [7.381, 5.425, 17.922], [8.581, 8.84, 21.782], [4.684, 3.552, 19.939], [4.687, 5.528, 13.839], [4.443, 7.094, 22.081], [3.211, 4.135, 15.429], [8.26, 7.089, 23.599], [3.006, 3.591, 23.603], [4.73, 7.156, 19.891], [5.818, 3.593, 23.551], [4.808, 8.953, 17.987], [8.258, 3.591, 23.595], [1.856, 8.84, 23.176], [3.892, 7.25, 16.136], [0.564, 7.091, 23.543], [7.498, 8.766, 17.933], [9.927, 3.661, 19.924], [6.003, 5.332, 19.444], [7.254, 1.707, 17.636], [0.817, 1.817, 19.463], [0.607, 5.335, 21.587], [4.435, 5.314, 18.09], [1.857, 5.339, 23.175], [7.112, 5.341, 23.176], [1.974, 6.894, 19.354], [4.7, 0.128, 19.906], [9.776, 1.84, 18.203], [9.694, 0.092, 22.07], [3.329, 8.844, 21.79], [3.005, 0.092, 23.605], [3.329, 5.343, 21.789], [0.604, 1.839, 21.588], [8.26, 0.09, 23.598], [4.445, 0.092, 22.082], [9.989, -0.013, 19.909], [8.6, 7.083, 18.388], [0.885, 8.81, 19.42], [6.134, 8.892, 19.493], [4.445, 3.593, 22.079], [1.97, 0.083, 19.671], [3.412, 3.491, 18.258], [7.274, 0.152, 19.637], [0.606, 8.836, 21.588], [8.577, 1.84, 21.782], [1.858, 1.84, 23.175], [3.003, 7.091, 23.604], [0.747, 5.306, 19.478], [9.98, 8.764, 17.979], [6.338, 6.843, 15.234], [7.878, 1.775, 16.206], [5.037, 7.994, 11.947], [2.563, 8.829, 14.524], [4.184, 4.898, 10.835], [4.135, 4.11, 14.201], [1.88, 4.844, 15.735], [8.658, 0.484, 16.097], [6.859, 4.452, 14.526], [2.274, 8.877, 17.891], [6.736, 1.841, 15.155], [3.678, 0.337, 13.512], [2.652, 7.485, 15.269], [5.041, 9.202, 14.8], [3.412, 0.207, 16.01], [3.664, 9.877, 14.774], [1.455, 4.945, 12.511], [5.175, 7.859, 15.546], [0.803, 4.034, 14.915], [8.621, 3.105, 16.175], [6.148, 5.791, 14.173]]}, "run_times": ["melt and quench of 2 cells with the learned potential PET-MAD, 64 runs (166 atoms): 2,256 to 5,092 s each on 4 vCPUs (AMD EPYC, Intel Xeon).", "r²SCAN relaxation, 126 runs (166 atoms): 120 to 810 s each on 16 vCPUs (AMD EPYC, Intel Xeon).", "HSE06 single point, 4 runs (166 atoms): 592 to 668 s each on 16 vCPUs (AMD EPYC, Intel Xeon)."]}